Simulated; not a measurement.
{"property": "formation energy and charge levels of a defect in a 2D semiconductor or insulator", "host": "monolayer WSe₂ (2H)", "formula": "WSe2", "defect": "Ni on a site of W beside O on a site of Se", "symbol": "Ni_W–O_Se", "series": ["Atoms on a site of W, beside O on a site of Se, in monolayer WSe₂, with what is put in changing", "Monolayers with Ni on the site of a cation beside O on the site of an anion, with the host changing"], "method": "Plane-wave PAW DFT in our DFT code, on a free-standing monolayer that repeats only in its plane, with no symmetry and no vibrations. r²SCAN+rVV10 made 113 rough relaxations in a cell of 48 sites at one k-point, from different sites, remade bonds, random moves and net spins, and from the lowest neutral shapes among 120 relaxations in a learned potential. The search had no starts from the learned potential PET-MAD. In 3,051 other cases its starts gave a neutral form over 0.1 eV (4% of a typical gap) below the other first starts' in 1.0%, and such a form of another defect in 2.4%. That test covered only neutral states. r²SCAN+rVV10 relaxed the lowest few at each charge in the main cell of 108 sites at Γ, and HSE06, which has no dispersion here, relaxed the lowest few of those, and each charge's shape at the next. r²SCAN+rVV10 also tried HSE06's lowest. rev-vdW-DF2 relaxed only r²SCAN+rVV10's lowest, or failing that HSE06's. Each of these three functionals has its own lattice, which is held. Forces were brought under 0.025 eV/Å. The charges from −2 to +2 were tried. The screened hybrid is a single point on HSE06's structure. It is r²SCAN with a share of exact exchange that follows the sheet's calculated screening, from 6% at short range to 100% at long range. Spin–orbit coupling is only in the values that name it, which are single points with any moment along the normal. Each listed charge's lowest state in the main cell was tested by our DFT code's search for lower electronic states. A charged cell is corrected to a lone defect by our own form of the dielectric-slab correction (after Komsa and others, Phys. Rev. X 4, 031044), with r²SCAN+rVV10's static polarisabilities and the far atoms' potentials.", "lab_check_and_known_error": "This kind missed its lab check for levels, sites and ionisation energies, and passed it for the type of doping. The levels were measured by tunnelling in Mo and W dichalcogenides on substrates, while these sheets are free, and are themselves uncertain by 0.1 to 0.35 eV. With spin–orbit shifts added, HSE06's one-electron levels missed 21 measured depths by 0.30 eV on average (14% of the gap, against a mark of 10%), mostly by being shallower, and ordered 87% of clearly different pairs rightly. Its charge transition levels missed 12 by 0.29 eV (15%), the screened hybrid's by 0.27 (14%), and both ordered only 55% rightly. HSE06 had the measured type of doping in 24 of 26 cases, and the site, shape or spin in 10 of 14, some of them measured on thicker crystals, and two hosts' ionisation energies missed by 3% on average. Before doubtful measurements were set aside those were 25 of 29, 10 of 15 and, for three hosts, 6%. No formation energy was checked against a measurement. In r²SCAN+rVV10, and mostly in Mo and W dichalcogenides, a cell about twice as large moved formation energies and levels by 0.02 eV on average (under 1% of the mean energy or gap), though a shallow carrier's can move by 0.2. In that functional VASP repeated 49 formation energies to 0.02 eV on average (0.7% of their mean size), and 99 levels to under 0.01 eV (0.3% of the gap). In 59 cases from across this kind, a search with three times the starts found an HSE06 state that was over 0.1 eV lower (4% of a typical gap) at 10 of 195 charges, by up to 0.85 eV, though at none in a Mo or W dichalcogenide.", "definitions": "A defect counts as named while its guests stay near their sites and no other atom leaves its own by most of a bond. Other defects of the same atoms, such as swaps, weren't searched in full. Charge transition levels are thermodynamic, between the lowest shapes and spins found at each charge, and include the weakly screened energy of charging a sheet in vacuum. Of the band gaps, only the screened hybrid's and G₀W₀'s have that energy too, so a level just beyond another method's edge (a negative depth) can be inside a free sheet's gap. The screened hybrid's depths can be a few tenths of an eV too large, as its gap is mostly wider than G₀W₀'s and lacks spin–orbit coupling. A substrate or a dielectric would narrow the gap, and make donors and acceptors shallower. A carrier spreads over the cell if its mean weight on the outer half of the atoms is over 60% of that on all. A charge that is only such a carrier isn't counted, and a method that doesn't hold a charge has no value for its levels. A defect that is positive at mid-gap acts as a donor, and one that is negative as an acceptor, while a neutral one may still be a deep trap. There two charges are given where a level lies within 0.1 eV, and a neutral defect's spread carrier counts as given up. The screening length is 2π times the in-plane polarisability. One-electron levels are Kohn–Sham eigenvalues above that method's valence band, aligned by the far atoms with no charge correction. They're among the ten bands on either side of the last filled one, less those that spread over the cell. Without spin or spin–orbit coupling each holds two electrons. HSE06's solid reservoirs have r²SCAN+rVV10's cells, which are scaled to its own minimum unless they hold layers, chains or molecules. In a limit that is rich in one of the host's elements, the monolayer sets the other's, and no further compound is considered. A method in which the monolayer is unstable against its elements has no such limits. Heights count from the bent sheet, and nearest atoms are in Å from the defect's middle, with z along the normal. Moments are Hirshfeld's. A small v is a vacancy.", "notes": ["The functionals differ over magnetic metals, and HSE06 suits them least, so formation energies from metallic Ni are less sure, though the levels don't rest on that. In HSE06, r²SCAN+rVV10 and rev-vdW-DF2 that metal has 0.9, 0.7 and 0.6 μB, and a cohesion of 3.4, 4.8 and 4.9 eV an atom.", "Ni_W–O_Se(0) has another spin within 0.05 eV in HSE06, so its spin is undecided.", "Ni_W–O_Se(0) has opposed moments in HSE06, which favours them, so it may be a broken-symmetry stand-in for the true spin state. Its largest moment is 0.4 μB there, and 0.3 in r²SCAN+rVV10.", "Ni_W–O_Se(-2) is counted, in r²SCAN+rVV10 and the runs that start from it, with a net spin of 0 μB and another shape. There: One Ni lies 0.79 Å sideways from a site of W, with 4 Se at 2.29 Å and 3 W at 2.73 (×2) and 3.43 Å. From it, that site's other neighbours are 1 Se at 3.49 Å. One O lies 0.75 Å inwards and 0.24 Å sideways from a site of Se, with 2 W at 1.93 and 1.96 Å. The two sites are 2.53 Å apart. The Ni and the O are 3.06 Å apart.", "Ni_W–O_Se(-2) has another spin within 0.05 eV in HSE06, so its spin is undecided.", "In HSE06 the level to the charge +2 lies well inside the valence band, and isn't listed.", "In the screened hybrid the charge -2 is stable over less than 0.15 eV, which is within the method's error."], "host_values": {"lattice_constants_Å": {"HSE06": [3.287], "r²SCAN+rVV10": [3.299], "rev-vdW-DF2": [3.304]}, "bonds_in_HSE06_Å": {"W–Se": [2.52]}, "band_gap_eV": {"HSE06": 2.08, "screened hybrid": 2.58, "r²SCAN+rVV10": 1.7, "rev-vdW-DF2": 1.6, "r²SCAN+rVV10 with spin–orbit coupling": 1.41, "G₀W₀ from r²SCAN, on HSE06's structure": 2.35}, "valence_band_from_the_vacuum_eV": {"HSE06": -5.47, "screened hybrid": -5.77, "r²SCAN+rVV10": -5.34, "rev-vdW-DF2": -5.31, "r²SCAN+rVV10 with spin–orbit coupling": -5.09}, "static_screening_length_in_r²SCAN+rVV10_Å": 44.1, "formation_energy_eV_per_formula_unit": {"HSE06": -1.94, "r²SCAN+rVV10": -1.62, "rev-vdW-DF2": -1.48}}, "formation_energy_when_neutral_eV": {"from fcc Ni, O₂ gas, bcc W and solid Se (P3_121)": {"HSE06": 2.04, "r²SCAN+rVV10": 1.39, "rev-vdW-DF2": 1.23}, "on the two limits": "They are lower bounds, since a guest's own compounds with the host's elements may form first, which can raise them by several eV.", "W-rich, with Ni from fcc Ni and O from O₂ gas": {"HSE06": 1.07, "r²SCAN+rVV10": 0.58, "rev-vdW-DF2": 0.49}, "Se-rich, with Ni from fcc Ni and O from O₂ gas": {"HSE06": 0.1, "r²SCAN+rVV10": -0.23, "rev-vdW-DF2": -0.25}}, "energy_to_part_it_into_its_two_neutral_defects_eV": {"HSE06": 0.27, "r²SCAN+rVV10": 0.23, "rev-vdW-DF2": 0.25}, "charge_with_the_Fermi_level_at_mid_gap": {"HSE06": "0", "screened hybrid": "0", "r²SCAN+rVV10": "0", "rev-vdW-DF2": "0"}, "charges_stable_within_the_gap": {"HSE06": [1, 0, -1], "screened hybrid": [1, 0, -1, -2]}, "charge_transition_levels": [{"transition": "(+1/0)", "from_the_vacuum_eV": {"HSE06": -5.18, "screened hybrid": -5.2, "r²SCAN+rVV10": -5.19, "rev-vdW-DF2": -5.22, "r²SCAN+rVV10 with spin–orbit coupling": -5.15}, "above_the_valence_band_eV": {"HSE06": 0.3, "screened hybrid": 0.57, "r²SCAN+rVV10": 0.16, "rev-vdW-DF2": 0.09, "r²SCAN+rVV10 with spin–orbit coupling": -0.06}, "below_the_conduction_band_eV": {"HSE06": 1.78, "screened hybrid": 2.01, "r²SCAN+rVV10": 1.55, "rev-vdW-DF2": 1.5, "r²SCAN+rVV10 with spin–orbit coupling": 1.48}}, {"transition": "(0/-1)", "from_the_vacuum_eV": {"HSE06": -4.33, "screened hybrid": -4.28, "r²SCAN+rVV10": -4.25, "rev-vdW-DF2": -4.2, "r²SCAN+rVV10 with spin–orbit coupling": -4.23}, "above_the_valence_band_eV": {"HSE06": 1.14, "screened hybrid": 1.49, "r²SCAN+rVV10": 1.09, "rev-vdW-DF2": 1.12, "r²SCAN+rVV10 with spin–orbit coupling": 0.86}, "below_the_conduction_band_eV": {"HSE06": 0.93, "screened hybrid": 1.09, "r²SCAN+rVV10": 0.61, "rev-vdW-DF2": 0.48, "r²SCAN+rVV10 with spin–orbit coupling": 0.55}}, {"transition": "(-1/-2)", "caution": "Some of these results are doubtful; see the notes after them.", "from_the_vacuum_eV": {"HSE06": -3.29, "screened hybrid": -3.19, "r²SCAN+rVV10": -3.35, "rev-vdW-DF2": -3.48, "r²SCAN+rVV10 with spin–orbit coupling": -3.33}, "above_the_valence_band_eV": {"HSE06": 2.19, "screened hybrid": 2.58, "r²SCAN+rVV10": 1.99, "rev-vdW-DF2": 1.84, "r²SCAN+rVV10 with spin–orbit coupling": 1.76}, "below_the_conduction_band_eV": {"HSE06": -0.11, "screened hybrid": 0.0, "r²SCAN+rVV10": -0.29, "rev-vdW-DF2": -0.24, "r²SCAN+rVV10 with spin–orbit coupling": -0.34}, "notes_on_the_results": {"caution": ["At the charge -2, r²SCAN+rVV10 has another shape or spin than HSE06, and rev-vdW-DF2 starts from that."]}}], "agreement_of_the_methods": "HSE06, r²SCAN+rVV10 and rev-vdW-DF2 agree on the sign of the formation energy from the elements, and span 0.81 eV, or 40% of the largest. HSE06, screened hybrid, r²SCAN+rVV10 and rev-vdW-DF2 agree on its charge at mid-gap. From the vacuum, the 4 functionals' (+1/0) levels span 0.04 eV, or 2% of HSE06's gap. From the vacuum, the 4 functionals' (0/-1) levels span 0.13 eV, or 6% of HSE06's gap. From the vacuum, the 4 functionals' (-1/-2) levels span 0.29 eV, or 14% of HSE06's gap.", "states": [{"charge": 1, "method": "HSE06", "net_spin_μB": 1, "structure": "One Ni lies 0.22 Å along the normal and 0.52 Å sideways from a site of W, with 5 Se at 2.31 (×2), 2.35 (×2) and 2.66 Å and 3 W at 2.90, 2.93 and 3.33 Å. One O lies 0.55 Å inwards and 0.37 Å sideways from a site of Se, with 2 W at 1.92 and 1.99 Å. The two sites are 2.52 Å apart. The Ni and the O are 3.10 Å apart.", "largest_moments_μB": ["W 0.37", "W 0.33", "W 0.10", "Ni 0.08"], "Bader_charges_e": ["Ni +0.35", "O -1.09"], "one_electron_levels_in_the_gap_eV": {"HSE06": ["0.15: up, filled, 66% on W, 30% on Se", "0.91: up, empty, 57% on W, 35% on Se, 6% on Ni", "1.05: up, empty, 50% on W, 33% on Se, 14% on Ni", "1.59: up, empty, 55% on Se, 32% on Ni, 13% on W", "1.90: up, empty, 74% on W, 23% on Se", "0.93: down, empty, 62% on W, 32% on Se", "1.04: down, empty, 47% on W, 38% on Se, 14% on Ni", "1.26: down, empty, 60% on W, 30% on Se, 8% on Ni", "1.70: down, empty, 56% on Se, 34% on Ni, 10% on W"], "r²SCAN+rVV10 with spin–orbit coupling": ["0.00: filled", "0.36 (×2): empty", "0.50: empty", "0.55: empty", "0.62: empty", "0.74: empty", "0.83: empty", "1.27: empty"]}, "charge_correction_eV": 0.71, "nearest_atoms": ["Ni 0.04 -1.39 -0.28", "O -0.04 1.39 1.09", "W 1.43 2.05 0.03", "W -1.59 2.03 0.01", "Se -1.54 -1.73 1.43", "Se 1.73 -1.91 -1.77", "Se -1.70 -1.85 -1.74", "Se 1.57 -1.79 1.46", "Se -0.05 0.88 -1.65", "W 1.68 -3.77 -0.10", "W -1.71 -3.74 -0.09", "Se -1.66 3.90 1.69", "Se 1.59 3.91 1.70", "Se 3.13 1.00 1.63", "Se -3.24 1.03 1.65", "W 3.32 -0.92 -0.05", "W -3.36 -0.84 -0.06", "W -0.02 4.84 0.00", "Se -0.02 -4.71 -1.73", "Se -0.02 -4.64 1.57"], "next_states_found": [{"higher_by_eV": {"HSE06": 0.27}, "net_spin_μB": 3, "structure": "One Ni lies 0.06 Å along the normal and 0.28 Å sideways from a site of W, with 1 O at 2.10 Å, 5 Se at 2.54 and 2.56 (×4) Å and 4 W at 3.04 (×2) and 3.30 (×2) Å. One O lies 0.70 Å inwards and 0.22 Å sideways from a site of Se, with 2 W at 1.99 Å and 1 Ni at 2.10 Å. The two sites are 2.52 Å apart. The Ni and the O are 2.10 Å apart."}, {"higher_by_eV": {"HSE06": 0.33}, "net_spin_μB": 1, "structure": "One Ni lies 0.19 Å along the normal and 0.27 Å sideways from a site of W, with 1 O at 2.18 Å, 5 Se at 2.48 (×3) and 2.66 (×2) Å and 4 W at 3.05 (×2) and 3.30 (×2) Å. One O lies 0.71 Å inwards and 0.24 Å sideways from a site of Se, with 2 W at 1.98 Å and 1 Ni at 2.18 Å. The two sites are 2.52 Å apart. The Ni and the O are 2.18 Å apart. Its moments are opposed (a broken-symmetry state), so this isn't a true gap between multiplets."}]}, {"charge": 0, "method": "HSE06", "net_spin_μB": 0, "structure": "One Ni lies 0.21 Å along the normal and 0.57 Å sideways from a site of W, with 5 Se at 2.31 (×2), 2.34 (×2) and 2.66 Å and 4 W at 2.88 (×2) and 3.42 (×2) Å. One O lies 0.56 Å inwards and 0.32 Å sideways from a site of Se, with 2 W at 1.96 Å. The two sites are 2.52 Å apart. The Ni and the O are 3.11 Å apart.", "largest_moments_μB": ["W -0.38", "W 0.38", "W 0.26", "W -0.26"], "Bader_charges_e": ["Ni +0.36", "O -1.11"], "one_electron_levels_in_the_gap_eV": {"HSE06": ["0.34: up, filled, 62% on W, 32% on Se", "1.23: up, empty, 49% on W, 39% on Se, 12% on Ni", "1.36: up, empty, 59% on W, 30% on Se, 8% on Ni", "1.86: up, empty, 54% on Se, 32% on Ni, 14% on W", "0.34: down, filled, 62% on W, 32% on Se", "1.23: down, empty, 49% on W, 39% on Se, 12% on Ni", "1.36: down, empty, 59% on W, 30% on Se, 8% on Ni", "1.86: down, empty, 54% on Se, 32% on Ni, 14% on W"], "r²SCAN+rVV10 with spin–orbit coupling": ["0.18 (×2): filled", "0.67 (×2): empty", "0.74 (×2): empty", "0.99 (×2): empty"]}, "nearest_atoms": ["Ni 0.00 -1.40 -0.28", "O 0.00 1.40 1.07", "W 1.51 2.05 0.02", "W -1.52 2.05 0.02", "Se 1.56 -1.71 1.44", "Se -1.56 -1.71 1.44", "Se 1.73 -1.83 -1.75", "Se -1.73 -1.83 -1.75", "Se 0.00 0.88 -1.65", "W 1.71 -3.70 -0.10", "W -1.71 -3.70 -0.10", "Se -1.62 3.94 1.68", "Se 1.62 3.94 1.68", "Se 3.20 1.07 1.64", "Se -3.20 1.07 1.64", "W 3.36 -0.81 -0.06", "W -3.36 -0.81 -0.06", "Se 0.00 -4.64 -1.73", "W 0.00 4.88 0.00", "Se 0.00 -4.58 1.56"], "next_states_found": [{"higher_by_eV": {"HSE06": 0.0}, "net_spin_μB": 2, "structure": "One Ni lies 0.19 Å along the normal and 0.55 Å sideways from a site of W, with 5 Se at 2.31 (×2), 2.34 (×2) and 2.74 Å and 4 W at 2.89 (×2) and 3.41 (×2) Å. One O lies 0.57 Å inwards and 0.33 Å sideways from a site of Se, with 2 W at 1.96 Å. The two sites are 2.52 Å apart. The Ni and the O are 3.08 Å apart."}, {"higher_by_eV": {"HSE06": 0.12}, "net_spin_μB": 0, "structure": "One Ni lies 0.65 Å sideways from a site of W, with 4 Se at 2.30 Å and 4 W at 2.81 (×2) and 3.33 (×2) Å. From it, that site's other neighbours are 1 Se at 3.51 Å. One O lies 0.72 Å inwards and 0.38 Å sideways from a site of Se, with 2 W at 1.93 and 1.95 Å. The two sites are 2.52 Å apart. The Ni and the O are 3.05 Å apart."}]}, {"charge": -1, "method": "HSE06", "net_spin_μB": 1, "structure": "One Ni lies 0.69 Å sideways from a site of W, with 4 Se at 2.30 Å and 4 W at 2.79 (×2) and 3.40 (×2) Å. From it, that site's other neighbours are 1 Se at 3.43 Å. One O lies 0.73 Å inwards and 0.30 Å sideways from a site of Se, with 2 W at 1.94 Å. The two sites are 2.52 Å apart. The Ni and the O are 3.02 Å apart.", "largest_moments_μB": ["W 0.42", "W 0.41", "Ni -0.30", "W 0.29", "W 0.29", "W -0.18", "W -0.18"], "Bader_charges_e": ["Ni +0.38", "O -1.11"], "one_electron_levels_in_the_gap_eV": {"HSE06": ["0.49: up, filled, 62% on W, 34% on Se", "0.55: up, filled, 59% on W, 35% on Se", "1.57: up, empty, 48% on W, 27% on Se, 23% on Ni", "1.95: up, empty, 74% on W, 24% on Se", "0.52: down, filled, 48% on W, 40% on Se, 11% on Ni", "1.44: down, empty, 64% on W, 31% on Se", "1.74: down, empty, 64% on W, 29% on Se"], "r²SCAN+rVV10 with spin–orbit coupling": ["0.23: filled", "0.39: filled", "0.44: filled", "0.79: empty", "0.90: empty", "1.07: empty", "1.27: empty", "1.39 (×2): empty"]}, "charge_correction_eV": 0.77, "nearest_atoms": ["Ni 0.00 -1.44 -0.04", "O 0.00 1.44 0.86", "W 1.50 2.18 -0.14", "W -1.50 2.18 -0.14", "Se 1.61 -1.69 1.58", "Se 1.63 -1.73 -1.63", "Se -1.62 -1.69 1.58", "Se -1.63 -1.73 -1.63", "W 1.68 -3.68 -0.01", "W -1.68 -3.68 -0.01", "Se 0.00 1.37 -2.00", "Se -1.61 4.01 1.59", "Se 1.61 4.01 1.59", "Se 3.12 1.16 1.57", "Se -3.12 1.16 1.57", "W -3.33 -0.79 -0.03", "W 3.33 -0.79 -0.03", "Se 0.00 -4.59 -1.66", "Se 0.00 -4.58 1.66", "W 0.00 4.99 -0.08"], "next_states_found": [{"higher_by_eV": {"HSE06": 0.06}, "net_spin_μB": 1, "structure": "One Ni lies 0.68 Å sideways from a site of W, with 4 Se at 2.30 (×3) and 2.31 Å and 4 W at 2.80 (×2), 3.39 and 3.41 Å. From it, that site's other neighbours are 1 Se at 3.30 Å. One O lies 0.71 Å inwards and 0.29 Å sideways from a site of Se, with 2 W at 1.94 Å. The two sites are 2.52 Å apart. The Ni and the O are 3.02 Å apart. Its moments are opposed (a broken-symmetry state), so this isn't a true gap between multiplets."}, {"higher_by_eV": {"HSE06": 0.07}, "net_spin_μB": 3, "structure": "One Ni lies 0.10 Å along the normal and 0.61 Å sideways from a site of W, with 4 Se at 2.30 Å and 4 W at 2.85 (×2) and 3.40 (×2) Å. From it, that site's other neighbours are 1 Se at 3.07 Å. One O lies 0.64 Å inwards and 0.32 Å sideways from a site of Se, with 2 W at 1.96 Å. The two sites are 2.52 Å apart. The Ni and the O are 3.05 Å apart."}]}, {"charge": -2, "method": "HSE06", "net_spin_μB": 4, "structure": "One Ni lies 0.32 Å along the normal and 0.36 Å sideways from a site of W, with 5 Se at 2.39 (×2), 2.51 (×2) and 2.56 Å and 4 W at 3.04 (×2) and 3.37 (×2) Å. One O lies 0.58 Å inwards and 0.36 Å sideways from a site of Se, with 2 W at 1.96 Å. The two sites are 2.52 Å apart. The Ni and the O are 2.99 Å apart.", "largest_moments_μB": ["Ni 1.39", "W 0.40", "W 0.40", "W 0.34", "W 0.34", "Se 0.15", "Se 0.15"], "Bader_charges_e": ["Ni +0.63", "O -1.11"], "one_electron_levels_in_the_gap_eV": {"HSE06": ["0.49: up, filled, 56% on Se, 32% on W, 10% on Ni", "0.67: up, filled, 57% on Se, 35% on W, 7% on Ni", "0.70: up, filled, 54% on W, 40% on Se, 6% on Ni", "0.92: up, filled, 59% on W, 32% on Se, 6% on Ni", "0.25: down, filled, 56% on W, 29% on Se, 12% on Ni", "1.71: down, empty, 59% on W, 35% on Se", "1.85: down, empty, 64% on W, 29% on Se, 5% on Ni"], "r²SCAN+rVV10 with spin–orbit coupling": ["0.50 (×2): filled", "0.67 (×2): filled", "1.11 (×2): empty"]}, "charge_correction_eV": 3.05, "nearest_atoms": ["Ni 0.00 -1.31 -0.40", "O 0.00 1.31 1.04", "W -1.51 1.98 -0.02", "W 1.51 1.98 -0.02", "Se 1.59 -1.84 1.47", "Se -1.59 -1.84 1.47", "Se 1.78 -1.97 -1.84", "Se -1.78 -1.97 -1.84", "Se 0.00 0.89 -1.72", "W 1.65 -3.84 -0.11", "W -1.65 -3.84 -0.11", "Se -1.62 3.83 1.68", "Se 1.62 3.83 1.68", "Se 3.16 0.93 1.60", "Se -3.16 0.93 1.60", "W -3.34 -0.99 -0.07", "W 3.34 -0.99 -0.07", "W 0.00 4.78 -0.01", "Se 0.00 -4.78 -1.75"], "next_states_found": [{"higher_by_eV": {"HSE06": 0.01}, "net_spin_μB": 0, "structure": "One Ni lies 0.74 Å sideways from a site of W, with 4 Se at 2.29 Å and 3 W at 2.77 (×2) and 3.41 Å. From it, that site's other neighbours are 1 Se at 3.41 Å. One O lies 0.75 Å inwards and 0.26 Å sideways from a site of Se, with 2 W at 1.91 and 1.97 Å. The two sites are 2.52 Å apart. The Ni and the O are 3.03 Å apart. Its moments are opposed (a broken-symmetry state), so this isn't a true gap between multiplets."}, {"higher_by_eV": {"HSE06": 0.07}, "net_spin_μB": 2, "structure": "One Ni lies 0.69 Å sideways from a site of W, with 4 Se at 2.29 Å and 3 W at 2.80 (×2) and 3.42 Å. From it, that site's other neighbours are 1 Se at 3.26 Å. One O lies 0.71 Å inwards and 0.26 Å sideways from a site of Se, with 2 W at 1.91 and 1.99 Å. The two sites are 2.52 Å apart. The Ni and the O are 3.02 Å apart."}]}], "lowest_neutral_shapes_of_the_search": [{"method": "r²SCAN+rVV10, roughly, in the small cell", "above_the_lowest_eV": 0.0, "net_spin_μB": 0, "structure": "One Ni lies 0.24 Å along the normal and 0.57 Å sideways from a site of W, with 5 Se at 2.32 (×2), 2.35 (×2) and 2.60 Å and 2 W at 2.88 Å. One O lies 0.54 Å inwards and 0.32 Å sideways from a site of Se, with 2 W at 1.96 Å. The two sites are 2.53 Å apart. The Ni and the O are 3.13 Å apart."}, {"method": "r²SCAN+rVV10, roughly, in the small cell", "above_the_lowest_eV": 0.16, "net_spin_μB": 0, "structure": "One Ni lies 0.60 Å sideways from a site of W, with 4 Se at 2.31 Å and 4 W at 2.84 (×2) and 3.34 (×2) Å. From it, that site's other neighbours are 1 Se at 3.39 Å. One O lies 0.69 Å inwards and 0.33 Å sideways from a site of Se, with 2 W at 1.94 Å. The two sites are 2.53 Å apart. The Ni and the O are 2.99 Å apart."}, {"method": "r²SCAN+rVV10, roughly, in the small cell", "above_the_lowest_eV": 0.29, "net_spin_μB": 0, "structure": "One Ni lies 0.33 Å along the normal and 0.65 Å sideways from a site of W, with 1 O at 2.01 Å, 4 Se at 2.29, 2.35 (×2) and 2.56 Å and 3 W at 2.70, 2.92 and 3.13 Å. From it, that site's other neighbours are 1 Se at 3.44 Å. One O lies 0.79 Å inwards and 0.14 Å sideways from a site of Se, with 2 W at 1.99 and 2.03 Å and 1 Ni at 2.01 Å. The two sites are 2.53 Å apart. The Ni and the O are 2.00 Å apart."}, {"method": "r²SCAN+rVV10, roughly, in the small cell", "above_the_lowest_eV": 0.43, "net_spin_μB": 0, "structure": "One Ni lies 0.10 Å along the normal and 0.66 Å sideways from a site of W, with 1 O at 1.99 Å, 4 Se at 2.30, 2.37 (×2) and 2.66 Å and 3 W at 2.70, 2.90 and 3.11 Å. From it, that site's other neighbours are 1 Se at 3.33 Å. One O lies 0.59 Å inwards and 0.28 Å sideways from a site of Se, with 1 Ni at 1.99 Å and 2 W at 2.00 and 2.04 Å. The two sites are 2.52 Å apart. The Ni and the O are 2.00 Å apart."}], "run_times": ["r²SCAN+rVV10 single point in our DFT code (48 atoms): 18 s on 4 vCPUs (AMD EPYC).", "r²SCAN+rVV10 rough relaxations of the search, up to eight in turn, in our DFT code, 23 runs (48 atoms): 136 to 1,652 s each on 4 vCPUs (AMD EPYC 9755).", "relaxations with a learned potential, and not DFT (48 atoms): 3 s on one shared H100.", "r²SCAN+rVV10 single point in our DFT code, 7 runs (108 atoms): 47 to 309 s each on 16 vCPUs (AMD EPYC, AMD EPYC 9755, Intel Xeon 6975P-C).", "r²SCAN+rVV10 relaxation in our DFT code, 23 runs (108 atoms): 153 to 567 s each on 16 vCPUs (AMD EPYC 9755, Intel Xeon 6975P-C).", "HSE06 single point in our DFT code (108 atoms): 17 s on one H200.", "HSE06 relaxation in our DFT code, 23 runs (108 atoms): 16 to 102 s each on one H100.", "HSE06 search for a lower electronic state in our DFT code, 7 runs (108 atoms): 79 to 139 s each on one H100.", "r²SCAN+rVV10 search for a lower electronic state in our DFT code, 6 runs (108 atoms): 870 to 1,950 s each on 16 vCPUs (AMD EPYC 9755).", "screened hybrid single point in our DFT code (108 atoms): 36 s on one H200.", "screened hybrid single point with a search for a lower electronic state in our DFT code, 5 runs (108 atoms): 70 to 199 s each on one H100.", "rev-vdW-DF2 single point in our DFT code (108 atoms): 42 s on 16 vCPUs (AMD EPYC).", "rev-vdW-DF2 relaxation with a search for a lower electronic state in our DFT code, 5 runs (108 atoms): 159 to 757 s each on 16 vCPUs (AMD EPYC 9755).", "r²SCAN+rVV10 spin–orbit single point in our DFT code (108 atoms): 15 s on one H200.", "r²SCAN+rVV10 spin–orbit single point with a search for a lower electronic state in our DFT code, 5 runs (108 atoms): 28 to 73 s each on one H100."]}